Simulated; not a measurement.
{"formula": "Li3MnPu2Se6", "space_group": "C2/m", "property": "band gap", "method": {"name": "HSE06, without phonons or spin–orbit coupling", "program": "dft"}, "notes": ["HSE06 exaggerates a metal's splitting of the spins, and can make a half-metal of one that really has no such gap, or no moments.", "The calculation keeps the crystal's symmetry, so it could miss a gap that needs orbitals or charges to order, or atoms to pair.", "The remaining notes are on the crystal's structure and ground state.", "A partly filled 5f shell has several states in r²SCAN, and a calculation can end in one that is up to 0.1 eV per atom above the lowest, with another gap and another ranking of the magnetic orders.", "r²SCAN puts the filled 5f levels of plutonium too high and the empty ones too low, which can close a gap, and then makes its magnetic order unreliable.", "Without a U, r²SCAN can turn an insulating sulfide or selenide with moments into a metal, as r²SCAN did GaV₄S₈ in our tests, though most such metals had no gap in HSE06 either.", "r²SCAN can give a metal moments that are too large, or that the real one lacks, and can choose the wrong order."], "caution": "Some of these results are doubtful; see the notes after them.", "structure": {"cell": {"a": 7.025, "b": 12.023, "c": 6.834, "beta": 109.44}, "sites": [["Li", "2a", 0, 0, 0], ["Li", "4g", 0, 0.3354, 0], ["Mn", "2d", 0, 0.5, 0.5], ["Pu", "4h", 0, 0.1665, 0.5], ["Se", "4i", 0.264, 0, 0.7482], ["Se", "8j", 0.2451, 0.3384, 0.7499]], "relaxed_in": "r²SCAN", "starting_structure": "a calculated one from the Alexandria database"}, "values": {"band_gap_eV": 0.0, "gap_of_one_spin_eV": 3.18}, "ground_state": {"method": "r²SCAN", "program": "dft", "energy_above_hull_meV_per_atom": 8, "band_gap_eV": 0.0, "band_gap_with_spin_orbit_eV": 0.0, "magnetic_order": "ferromagnetic", "kind_of_order_is_decided_in_this_method": false}, "notes_on_the_results": {"notes": ["It is a half-metal in HSE06: the minority spin has a gap of 3.18 eV, with the Fermi level about 0.6 eV above the gap's lower edge.", "In r²SCAN it is a half-metal too.", "The remaining notes are on the crystal's structure and ground state.", "The ground state's moments on plutonium are the spins alone, without the orbital moments that spin–orbit coupling brings. The real moments on plutonium, and their order, may be quite different, or they may vanish.", "The magnetic order is undecided, since the lowest states are too close to rank with confidence."], "on_the_method": {"known_error": "In our tests HSE06 and r²SCAN disagreed on which magnets are half-metals, as on Co₂MnSi and Co₂FeSi, and we have no test of one spin's gap against measurement."}}, "run_times": {"this_property": ["HSE06 single point with band energies (12 atoms, 4×4×4 k-mesh, bands at 4 k-points, spin-polarised): 12 min on 16 vCPUs (Intel Xeon).", "HSE06 single point with band energies (12 atoms, 4×4×4 k-mesh, bands at 4 k-points, spin-polarised): 21 min on 32 vCPUs (Intel Xeon).", "PBEsol+U single point, 3 runs (12 atoms, 12 k-points, spin-polarised): 11 to 33 s each on 4 vCPUs (Intel Xeon), summing to 66 s.", "PBEsol+U search for the lowest filling of the orbitals (12 atoms, 12 k-points, spin-polarised, light settings): 4.7 min on 4 vCPUs (Intel Xeon).", "Together these used 15 vCPU-hours."]}}